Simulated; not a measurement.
{"formula": "NbAl3", "space_group": "I4/mmm", "property": "lattice thermal conductivity", "of": {"temperature_K": 300}, "method": {"name": "the phonons' Boltzmann equation with three-phonon, four-phonon and isotope scattering but none by electrons, and wave-like tunnelling between branches, on forces from r²SCAN", "program": "The DFT code, phono3py 4.13 and FourPhonon 1.3, with our own scripts for the force constants", "known_error": "In our test on six metals, against the lattice's part in published calculations that have the electrons' scattering, three came within 15% and three were about 2 to 4 times too high, and four carbides and nitrides that we checked for their high values were 4 to 9 times too high."}, "notes": ["The conductivity is a mean over directions, for the perfect lattice as it is at 0 K, whether or not that survives to this temperature.", "The force constants were fitted to the forces in 96 randomly displaced supercells, without the long-range forces of Born charges, which need a gap.", "In r²SCAN the crystal has no gap, or one of under 0.1 eV. Heat that electrons carry, which is most of a good metal's, is left out, and so is their scattering of phonons. In our test, InAs, InSb and black phosphorus, whose calculated gaps are under 0.1 eV, came within 13% of their measured conductivities. Cu, TiC and θ-TaN came within 15% of the lattice's part in published calculations that have that scattering, but W was 4 times as high. Al was about 2 to 3.5 times as high as published even without it.", "The strongest bonds set the cubic forces' share, which says little of a loosely held atom.", "The carriers' medians are weighted by the heat that each mode carries, and that of the free path needn't be the product of the other two. These medians follow whichever modes still carry the heat, so more scattering can raise them.", "The carriers' speed along a direction is only its part that way, and the figures that name no direction are of the mean.", "Branches are counted from the lowest at each wavevector.", "The phonons' mesh has 4,046 wavevectors, and a listed mode's share of the heat is that of all its equivalent wavevectors together. The modes nearest Γ also stand for the longer waves that the mesh misses, so their shares, and those of the lowest frequencies, depend on the mesh.", "The grains' walls are taken to scatter every phonon.", "The heat capacity and the diffusivity too are the vibrations' alone.", "The supercells' electrons are smeared by 0.2 eV, which weakens any anomaly that comes from the Fermi surface.", "Wavevectors q are in the reciprocal axes of the conventional cell."], "values": {"conductivity_W_per_m_K": 34, "conductivity_by_axis_W_per_m_K": {"a": 41, "b": 41, "c": 20}, "isotopically_pure_conductivity_W_per_m_K": 34, "conductivity_in_100_nm_grains_W_per_m_K": 22, "lattice_thermal_diffusivity_mm2_per_s": 15, "isochoric_heat_capacity_MJ_per_m3_K": 2.28, "heat_carriers": {"median_free_path_nm": 42, "median_speed_km_per_s": 3.9, "median_lifetime_ps": 11, "percent_of_heat_capacity_that_carries_half_the_heat": 6.0}, "heat_carriers_along_the_best_direction": {"median_speed_km_per_s": 2.8, "median_lifetime_ps": 11, "percent_of_heat_capacity_that_carries_half_the_heat": 4.6}, "heat_carriers_along_the_worst_direction": {"median_speed_km_per_s": 3.3, "median_lifetime_ps": 13, "percent_of_heat_capacity_that_carries_half_the_heat": 1.2}, "frequency_below_which_heat_is_carried_cm-1": {"50%": 173, "90%": 283}, "percent_of_heat_by_frequency_cm-1": {"0 to 50": 9, "50 to 100": 12, "100 to 150": 21, "150 to 200": 15, "200 to 250": 20, "250 to 300": 16, "300 to 350": 5, "over 350": 1}, "percent_of_heat_by_branch": {"1": 15, "2": 19, "3": 22, "4": 7, "5": 10, "6": 16, "7 to 12": 11}, "modes_that_carry_the_most_heat": [{"branch": 3, "at": "q = (1/17, 0, 0)", "equivalent_wavevectors": 4, "frequency_cm-1": 38, "speed_km_per_s": 7.4, "lifetime_ps": 120, "percent_of_heat": 2.2}, {"branch": 3, "at": "q = (1/17, 0, 1/7)", "equivalent_wavevectors": 8, "frequency_cm-1": 58, "speed_km_per_s": 7.6, "lifetime_ps": 36, "percent_of_heat": 1.3}, {"branch": 1, "at": "q = (1/17, 0, 1/7)", "equivalent_wavevectors": 8, "frequency_cm-1": 38, "speed_km_per_s": 4.9, "lifetime_ps": 72, "percent_of_heat": 1.1}, {"branch": 3, "at": "q = (0, 0, 1/7)", "equivalent_wavevectors": 2, "frequency_cm-1": 45, "speed_km_per_s": 7.9, "lifetime_ps": 85, "percent_of_heat": 1.0}, {"branch": 3, "at": "q = (3/17, 1/17, 1/7)", "equivalent_wavevectors": 16, "frequency_cm-1": 129, "speed_km_per_s": 7.0, "lifetime_ps": 21, "percent_of_heat": 0.9}, {"branch": 3, "at": "q = (2/17, 1/17, 1/7)", "equivalent_wavevectors": 16, "frequency_cm-1": 99, "speed_km_per_s": 7.5, "lifetime_ps": 16, "percent_of_heat": 0.8}, {"branch": 1, "at": "q = (1/17, 0, 0)", "equivalent_wavevectors": 4, "frequency_cm-1": 25, "speed_km_per_s": 4.8, "lifetime_ps": 94, "percent_of_heat": 0.7}, {"branch": 3, "at": "q = (1/17, 1/17, 0)", "equivalent_wavevectors": 4, "frequency_cm-1": 60, "speed_km_per_s": 8.2, "lifetime_ps": 31, "percent_of_heat": 0.6}], "heat_capacity_weighted_anharmonic_linewidth_percent_of_frequency": 0.5, "cubic_forces_at_classical_thermal_displacements_percent_of_harmonic": 11, "four_phonon_percent_of_heat_carrying_phonons_scattering": 11, "tunnelling_percent_of_conductivity": 0}, "structure": {"cell": {"a": 3.834, "c": 8.577}, "sites": [["Nb", "2a", 0, 0, 0], ["Al", "2b", 0, 0, 0.5], ["Al", "4d", 0, 0.5, 0.25]], "relaxed_in": "r²SCAN", "starting_structure": "a calculated one from the Materials Project"}, "ground_state": {"method": "r²SCAN", "program": "dft", "energy_above_hull_meV_per_atom": 0, "magnetic_order": "none"}, "notes_on_the_results": {"notes": ["The conductivity would be 15% higher without four-phonon scattering, and 2% lower in the relaxation-time approximation.", "Our own correction for the longest sound waves, which phono3py's mesh samples poorly, gives 4% of the conductivity.", "A separate calculation of its harmonic spectrum, by frozen waves, found no imaginary mode at its own wavevectors."]}, "run_times": {"this_property": ["Drawing of randomly displaced supercells: 1 s on 4 vCPUs (AMD EPYC).", "r²SCAN single point, 98 runs: from 3 s (16 atoms, 80 k-points) to 30 s (32 atoms, 84 k-points) on 16 vCPUs, summing to 16 min.", "r²SCAN single point, 2 runs (16 atoms, 75 k-points): 19 to 21 s each on 4 vCPUs (AMD EPYC).", "phono3py and FourPhonon, phonon Boltzmann transport with three-phonon scattering and randomly sampled four-phonon processes, after a fit of force constants to given forces (4 atoms, 4,046 three-phonon q-points): 2.8 min on 16 vCPUs (AMD EPYC).", "Together these used 4.9 vCPU-hours."]}}